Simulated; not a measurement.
{"material": "ZnO/Mg₀.₃₁₂₅Zn₀.₆₈₇₅O on Mg₀.₁₈₇₅Zn₀.₈₁₂₅O(0001)", "family": "junctions of wurtzite nitrides and oxides", "design": {"substrate": "Mg0.1875Zn0.8125O", "face": "0001", "first": "ZnO", "second": "Mg0.3125Zn0.6875O"}, "junction": "ZnO/Mg₀.₃₁₂₅Zn₀.₆₈₇₅O on Mg₀.₁₈₇₅Zn₀.₈₁₂₅O(0001)", "substrate": "Mg0.1875Zn0.8125O", "face": "0001", "method": "VASP. Each layer is strained to the substrate's lattice and relaxed in r²SCAN+rVV10. Its band edges are HSE06's, plus the shift that spin–orbit coupling gives the valence edge in r²SCAN. A superlattice of the two, relaxed in r²SCAN, lines them up. An alloy's conduction edge is the centre of its lowest unfolded valley.", "check_against_measurements": {"summary": "Against ten measured wurtzite junctions, all with GaN or ZnO as one side, changes in the barrier for holes were worse than predicting none. That comes from ScAlN on GaN, which missed a second-hand value (Jin et al., 2020, as quoted by Lonergan et al., 2026) by 0.79 eV. Our DFT code gives the same barrier within 0.01, and the cause is unchecked. Scandium was left out of these rules after that was seen. The other nine missed by 0.07 on average, where their measured barriers average only 0.11 and none is over 0.25, so they miss the bar too. Of four barriers for electrons, two came out at about half the measured value, and one at over twice it. Larger barriers are unchecked, and the gaps weren't scored.", "properties": {"barrier for electrons": {"bar": "missed, with only four measured junctions against the six needed, which were 0.18 eV off on barriers that average 0.33", "least_change_taken_as_resolved": "0.35 eV"}, "barrier for holes": {"bar": "missed, with an error in a change of 0.25 eV, or 0.09 without one junction with scandium, where predicting no change has 0.17 and the bar is half of that", "least_change_taken_as_resolved": "0.35 eV"}}, "failed": {"barrier for holes, counting one junction with scandium, which was then left out of the family": "an error in a change of 0.25 eV, against a bar of 0.09 and 0.17 for predicting no change"}}, "limits": "The atoms are at rest and the interfaces abrupt. Each layer is taken as coherent and uniform, whether or not it could be grown so. This method's gaps are mostly too small, by up to about 0.3 eV in cubic III–V compounds, 0.5 in cubic II–VI ones and 0.9 in ZnO, so it can close a narrow gap that is really open. On this polar face the layers' polarisation gives them fields. The barriers are the steps at the interfaces, without those. An alloy's small cell can split its top valence bands without any strain, which lifts its valence edge. The small cell also mixes the valleys, so the conduction edge can lie 0.3 eV above the cell's lowest level, and is then uncertain by about 0.1. The line-up is the mean over two cuts of the alloy's cell, of which the first is shown.", "definition": "A barrier is the step in energy that a carrier meets in passing from the first layer into the second, as the mean of the superlattice's two interfaces. For electrons it is the second layer's conduction edge less the first's, and for holes the first layer's valence edge less the second's.", "barriers_eV": {"HSE06": {"electrons": 0.411, "holes": 0.261}, "HSE06 with spin–orbit coupling": {"electrons": 0.411, "holes": 0.265}}, "alignment_as_calculated": "of type I, with both carriers in the first layer, though its smaller barrier is near enough to zero for the method's error to change the type", "fields_along_0001_in_the_superlattices_layers_MV_per_cm": [-0.9, 0.9], "first_layer": {"material": "ZnO", "cell": "four atoms", "unstrained_a_by_Vegards_law_A": 3.228, "mean_strain_in_plane_percent": 0.03, "strain_along_growth_axis_percent": -0.05, "mean_tensile_stress_in_plane_GPa": -0.0, "mean_bond_lengths_A": {"Zn–O": 1.97}, "band_gap_eV": {"HSE06": 2.492, "HSE06 with spin–orbit coupling": 2.472}, "HSE06_valleys_above_conduction_edge_eV": {"Γ": [0.0], "U": [4.82, 4.82, 4.82], "M": [5.34, 5.34, 5.34], "K": [6.87]}, "r2SCAN_splitting_of_top_two_valence_bands_eV": 0.036, "structure_before_relaxing": {"cell_A": [[3.229, 0.0, 0.0], [-1.614, 2.796, 0.0], [0.0, 0.0, 5.213]], "symbols": ["Zn", "O", "Zn", "O"], "positions_A": [[0.0, 1.864, 1.303], [0.0, 1.864, 3.258], [1.614, 0.932, 3.91], [1.614, 0.932, 0.652]]}, "structure_after_relaxing": {"cell_A": [[3.229, 0.0, 0.0], [-1.614, 2.796, 0.0], [0.0, 0.0, 5.211]], "symbols": ["Zn", "O", "Zn", "O"], "positions_A": [[0.0, 1.864, 1.292], [-0.0, 1.864, 3.268], [1.614, 0.932, 3.898], [1.615, 0.932, 0.662]]}}, "second_layer": {"material": "Mg0.3125Zn0.6875O", "cell": "one special quasirandom structure of 32 atoms", "unstrained_a_by_Vegards_law_A": 3.23, "mean_strain_in_plane_percent": -0.03, "strain_along_growth_axis_percent": -0.41, "mean_tensile_stress_in_plane_GPa": -0.8, "mean_bond_lengths_A": {"Mg–O": 1.957, "Zn–O": 1.972}, "band_gap_eV": {"HSE06": 3.164, "HSE06 with spin–orbit coupling": 3.148}, "HSE06_valleys_above_conduction_edge_eV": {"Γ": [0.0], "U": [4.5, 4.51, 4.5], "M": [5.15, 5.15, 5.14], "K": [6.13]}, "r2SCAN_splitting_of_top_two_valence_bands_by_strain_and_the_cells_low_symmetry_eV": 0.035, "structure_before_relaxing": {"cell_A": [[6.458, 0.0, 0.0], [-3.229, 5.593, 0.0], [0.0, 0.0, 10.42]], "symbols": ["Mg", "O", "Zn", "O", "Mg", "O", "Zn", "O", "Mg", "O", "Zn", "O", "Zn", "O", "Zn", "O", "Zn", "O", "Mg", "O", "Zn", "O", "Zn", "O", "Mg", "O", "Zn", "O", "Zn", "O", "Zn", "O"], "positions_A": [[0.0, 1.864, 1.302], [0.0, 1.864, 3.256], [1.614, 0.932, 3.907], [1.614, 0.932, 0.651], [0.0, 1.864, 6.512], [0.0, 1.864, 8.466], [1.614, 0.932, 9.117], [1.614, 0.932, 5.861], [-1.614, 4.661, 1.302], [-1.614, 4.661, 3.256], [0.0, 3.729, 3.907], [0.0, 3.729, 0.651], [-1.614, 4.661, 6.512], [-1.614, 4.661, 8.466], [0.0, 3.729, 9.117], [0.0, 3.729, 5.861], [3.229, 1.864, 1.302], [3.229, 1.864, 3.256], [4.844, 0.932, 3.907], [4.844, 0.932, 0.651], [3.229, 1.864, 6.512], [3.229, 1.864, 8.466], [4.844, 0.932, 9.117], [4.844, 0.932, 5.861], [1.614, 4.661, 1.302], [1.614, 4.661, 3.256], [3.229, 3.729, 3.907], [3.229, 3.729, 0.651], [1.614, 4.661, 6.512], [1.614, 4.661, 8.466], [3.229, 3.729, 9.117], [3.229, 3.729, 5.861]]}, "structure_after_relaxing": {"cell_A": [[6.458, 0.0, 0.0], [-3.229, 5.593, 0.0], [0.0, 0.0, 10.375]], "symbols": ["Mg", "O", "Zn", "O", "Mg", "O", "Zn", "O", "Mg", "O", "Zn", "O", "Zn", "O", "Zn", "O", "Zn", "O", "Mg", "O", "Zn", "O", "Zn", "O", "Mg", "O", "Zn", "O", "Zn", "O", "Zn", "O"], "positions_A": [[0.003, 1.871, 1.268], [-0.017, 1.858, 3.24], [1.603, 0.934, 3.874], [1.604, 0.926, 0.672], [0.002, 1.864, 6.487], [0.003, 1.86, 8.449], [1.625, 0.933, 9.074], [1.605, 0.938, 5.855], [-1.611, 4.657, 1.267], [-1.619, 4.658, 3.237], [0.006, 3.727, 3.874], [-0.002, 3.727, 0.679], [-1.602, 4.664, 6.463], [-1.608, 4.659, 8.447], [0.004, 3.723, 9.082], [0.006, 3.717, 5.854], [3.219, 1.87, 1.276], [3.228, 1.861, 3.262], [4.837, 0.929, 3.875], [4.849, 0.928, 0.69], [3.238, 1.851, 6.459], [3.236, 1.86, 8.439], [4.845, 0.938, 9.09], [4.862, 0.941, 5.837], [1.609, 4.653, 1.263], [1.609, 4.674, 3.232], [3.213, 3.733, 3.874], [3.229, 3.739, 0.666], [1.608, 4.676, 6.473], [1.616, 4.664, 8.455], [3.234, 3.72, 9.064], [3.228, 3.731, 5.855]]}}, "superlattice_before_relaxing": {"cell_A": [[6.458, 0.0, 0.0], [-3.229, 5.593, 0.0], [0.0, 0.0, 31.197]], "symbols": ["Zn", "O", "Zn", "O", "Zn", "O", "Zn", "O", "Zn", "O", "Zn", "O", "Zn", "O", "Zn", "O", "Zn", "O", "Zn", "O", "Zn", "O", "Zn", "O", "Zn", "O", "Zn", "O", "Zn", "O", "Zn", "O", "Zn", "O", "Zn", "O", "Zn", "O", "Zn", "O", "Zn", "O", "Zn", "O", "Zn", "O", "Zn", "O", "Mg", "O", "Zn", "O", "Mg", "O", "Zn", "O", "Mg", "O", "Zn", "O", "Zn", "O", "Zn", "O", "Zn", "O", "Mg", "O", "Zn", "O", "Zn", "O", "Mg", "O", "Zn", "O", "Zn", "O", "Zn", "O", "Mg", "O", "Zn", "O", "Mg", "O", "Zn", "O", "Zn", "O", "Mg", "O", "Mg", "O", "Zn", "O"], "positions_A": [[0.0, 1.864, 1.292], [-0.0, 1.864, 3.268], [1.614, 0.932, 3.898], [1.615, 0.932, 0.662], [0.0, 1.864, 6.503], [-0.0, 1.864, 8.479], [1.614, 0.932, 9.109], [1.615, 0.932, 5.873], [0.0, 1.864, 11.715], [-0.0, 1.864, 13.69], [1.614, 0.932, 14.32], [1.615, 0.932, 11.085], [-1.614, 4.661, 1.292], [-1.615, 4.661, 3.268], [-0.0, 3.729, 3.898], [0.0, 3.729, 0.662], [-1.614, 4.661, 6.503], [-1.615, 4.661, 8.479], [-0.0, 3.729, 9.109], [0.0, 3.729, 5.873], [-1.614, 4.661, 11.715], [-1.615, 4.661, 13.69], [-0.0, 3.729, 14.32], [0.0, 3.729, 11.085], [3.229, 1.864, 1.292], [3.229, 1.864, 3.268], [4.843, 0.932, 3.898], [4.844, 0.932, 0.662], [3.229, 1.864, 6.503], [3.229, 1.864, 8.479], [4.843, 0.932, 9.109], [4.844, 0.932, 5.873], [3.229, 1.864, 11.715], [3.229, 1.864, 13.69], [4.843, 0.932, 14.32], [4.844, 0.932, 11.085], [1.615, 4.661, 1.292], [1.614, 4.661, 3.268], [3.229, 3.729, 3.898], [3.229, 3.729, 0.662], [1.615, 4.661, 6.503], [1.614, 4.661, 8.479], [3.229, 3.729, 9.109], [3.229, 3.729, 5.873], [1.615, 4.661, 11.715], [1.614, 4.661, 13.69], [3.229, 3.729, 14.32], [3.229, 3.729, 11.085], [0.003, 1.871, 16.902], [-0.017, 1.858, 18.874], [1.603, 0.934, 19.508], [1.604, 0.926, 16.306], [0.002, 1.864, 22.121], [0.003, 1.86, 24.082], [1.625, 0.933, 24.708], [1.605, 0.938, 21.489], [-1.611, 4.657, 16.9], [-1.619, 4.658, 18.871], [0.006, 3.727, 19.507], [-0.002, 3.727, 16.312], [-1.602, 4.664, 22.096], [-1.608, 4.659, 24.081], [0.004, 3.723, 24.716], [0.006, 3.717, 21.488], [3.219, 1.87, 16.91], [3.228, 1.861, 18.895], [4.837, 0.929, 19.508], [4.849, 0.928, 16.323], [3.238, 1.851, 22.093], [3.236, 1.86, 24.073], [4.845, 0.938, 24.724], [4.862, 0.941, 21.471], [1.609, 4.653, 16.897], [1.609, 4.674, 18.866], [3.213, 3.733, 19.508], [3.229, 3.739, 16.299], [1.608, 4.676, 22.107], [1.616, 4.664, 24.089], [3.234, 3.72, 24.697], [3.228, 3.731, 21.489], [0.003, 1.871, 27.278], [-0.017, 1.858, 29.249], [1.603, 0.934, 29.883], [1.604, 0.926, 26.681], [-1.611, 4.657, 27.276], [-1.619, 4.658, 29.246], [0.006, 3.727, 29.883], [-0.002, 3.727, 26.688], [3.219, 1.87, 27.285], [3.228, 1.861, 29.271], [4.837, 0.929, 29.884], [4.849, 0.928, 26.699], [1.609, 4.653, 27.272], [1.609, 4.674, 29.241], [3.213, 3.733, 29.884], [3.229, 3.739, 26.675]]}, "superlattice_after_relaxing": {"cell_A": [[6.458, 0.0, 0.0], [-3.229, 5.593, 0.0], [0.0, 0.0, 31.197]], "symbols": ["Zn", "O", "Zn", "O", "Zn", "O", "Zn", "O", "Zn", "O", "Zn", "O", "Zn", "O", "Zn", "O", "Zn", "O", "Zn", "O", "Zn", "O", "Zn", "O", "Zn", "O", "Zn", "O", "Zn", "O", "Zn", "O", "Zn", "O", "Zn", "O", "Zn", "O", "Zn", "O", "Zn", "O", "Zn", "O", "Zn", "O", "Zn", "O", "Mg", "O", "Zn", "O", "Mg", "O", "Zn", "O", "Mg", "O", "Zn", "O", "Zn", "O", "Zn", "O", "Zn", "O", "Mg", "O", "Zn", "O", "Zn", "O", "Mg", "O", "Zn", "O", "Zn", "O", "Zn", "O", "Mg", "O", "Zn", "O", "Mg", "O", "Zn", "O", "Zn", "O", "Mg", "O", "Mg", "O", "Zn", "O"], "positions_A": [[-0.009, 1.861, 1.286], [-0.003, 1.863, 3.264], [1.613, 0.931, 3.89], [1.61, 0.932, 0.657], [-0.001, 1.863, 6.5], [-0.001, 1.863, 8.482], [1.613, 0.93, 9.115], [1.613, 0.93, 5.87], [-0.002, 1.862, 11.729], [-0.005, 1.862, 13.71], [1.615, 0.933, 14.337], [1.612, 0.931, 11.096], [-1.617, 4.659, 1.282], [-1.616, 4.659, 3.261], [-0.002, 3.727, 3.89], [-0.001, 3.727, 0.656], [-1.616, 4.659, 6.501], [-1.616, 4.659, 8.483], [-0.001, 3.727, 9.116], [-0.001, 3.727, 5.87], [-1.617, 4.659, 11.727], [-1.619, 4.66, 13.707], [-0.005, 3.727, 14.338], [-0.002, 3.727, 11.098], [3.229, 1.861, 1.284], [3.227, 1.863, 3.262], [4.841, 0.931, 3.891], [4.84, 0.931, 0.641], [3.228, 1.863, 6.501], [3.228, 1.863, 8.483], [4.842, 0.93, 9.114], [4.842, 0.931, 5.871], [3.227, 1.863, 11.724], [3.226, 1.862, 13.701], [4.835, 0.935, 14.341], [4.842, 0.93, 11.096], [1.611, 4.665, 1.287], [1.612, 4.66, 3.264], [3.227, 3.727, 3.89], [3.224, 3.728, 0.658], [1.613, 4.659, 6.5], [1.613, 4.659, 8.482], [3.228, 3.727, 9.115], [3.228, 3.727, 5.87], [1.612, 4.66, 11.73], [1.61, 4.662, 13.711], [3.226, 3.722, 14.336], [3.226, 3.728, 11.096], [-0.002, 1.876, 16.906], [-0.026, 1.86, 18.872], [1.598, 0.939, 19.505], [1.596, 0.924, 16.31], [0.006, 1.868, 22.113], [0.012, 1.862, 24.073], [1.632, 0.935, 24.706], [1.608, 0.944, 21.485], [-1.612, 4.656, 16.904], [-1.621, 4.662, 18.868], [0.003, 3.73, 19.508], [-0.007, 3.728, 16.311], [-1.598, 4.668, 22.092], [-1.6, 4.66, 24.077], [0.012, 3.723, 24.716], [0.012, 3.718, 21.487], [3.217, 1.868, 16.909], [3.226, 1.864, 18.893], [4.831, 0.932, 19.506], [4.851, 0.926, 16.322], [3.244, 1.855, 22.088], [3.245, 1.861, 24.069], [4.855, 0.939, 24.724], [4.87, 0.946, 21.463], [1.601, 4.652, 16.898], [1.604, 4.681, 18.862], [3.209, 3.738, 19.504], [3.225, 3.744, 16.308], [1.613, 4.682, 22.105], [1.624, 4.666, 24.087], [3.243, 3.722, 24.696], [3.232, 3.735, 21.484], [0.012, 1.874, 27.275], [-0.018, 1.856, 29.237], [1.601, 0.935, 29.874], [1.609, 0.923, 26.68], [-1.602, 4.654, 27.273], [-1.617, 4.658, 29.236], [0.006, 3.723, 29.874], [0.005, 3.727, 26.687], [3.229, 1.868, 27.28], [3.233, 1.859, 29.264], [4.841, 0.932, 29.878], [4.863, 0.924, 26.698], [1.614, 4.649, 27.272], [1.611, 4.678, 29.236], [3.215, 3.732, 29.875], [3.236, 3.742, 26.674]]}, "run_times": ["r²SCAN+rVV10 relaxation of a strained layer in VASP, 2 runs (4 to 32 atoms): 158 to 2,171 s each on 16 vCPUs (AMD EPYC).", "r²SCAN and HSE06 levels of a strained layer in VASP, 2 runs (4 to 32 atoms): 480 to 3,918 s each on 16 vCPUs (AMD EPYC).", "r²SCAN levels of a strained layer, without and with spin–orbit coupling, in VASP, 2 runs (4 to 32 atoms): 46 to 1,051 s each on 16 vCPUs (AMD EPYC).", "r²SCAN relaxation of the superlattice in VASP, 2 runs (96 atoms): 1,492 to 3,559 s each on 60 vCPUs (AMD EPYC)."]}